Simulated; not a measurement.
{"formula": "Na2ReBr6", "space_group": "R-3", "property": "one free layer's structure and bands, and the energy to peel it off the crystal", "method": {"name": "r²SCAN+rVV10, with HSE06 for the gap that is marked so", "program": "dft", "known_error": "Layers with moments or a Hubbard U are all but untested against measurement, and in our tests of r²SCAN+rVV10 on others its exfoliation energies lay within the wide scatter of measurements for three crystals and 35% under the one measurement for a fourth, the gaps of 11 monolayers were on average a fifth narrower than tunnelling spectra give on a substrate (which itself narrows them), and the ionisation energies of three dichalcogenides were within 0.15 eV of the usual values on a substrate, so that with the narrow gaps their affinities came out 0.4 to 0.6 eV too large, while wide-gap BN's ionisation energy was 1.5 eV too small. Those tests were all without HSE06."}, "notes": ["The gap is called direct or indirect in the zone of the layer's magnetic cell.", "X lies along the layer's a, and Y along its b.", "The layer's other figures leave out spin–orbit coupling.", "The free layer keeps the order of spins that it has within the crystal, and no other was tried.", "The shortest contact between the crystal's layers is Br–Br.", "The layer was relaxed with about 14 Å of vacuum between its images, keeping its symmetry, and wasn't tested for distortions or unstable vibrations. Its cell is converged to about 0.3% by its stress, with any steps made between relaxations in fixed cells.", "The space group and the ground state are the bulk crystal's, as are the sizes of the errors in the later notes, though their warnings about the method hold for the layer too.", "The remaining notes are on the crystal's structure and ground state.", "Without a U, the gap in r²SCAN+rVV10 of a compound with moments on an open d shell can be several times too narrow.", "With spin–orbit coupling a gap in r²SCAN+rVV10 is usually too narrow, so it needn't be nearer the real one than the gap without.", "The magnetic orders were compared without spin–orbit coupling, which is strong on Re, and can change which is lowest.", "r²SCAN+rVV10 can choose the wrong magnetic order, or give one to a crystal that really has none."], "caution": "Some of these results are doubtful; see the notes after them.", "structure": {"free_layer": {"layer_group_in_its_standard_setting": "p-31m", "cell": {"a": 7.029, "b": 12.171, "gamma": 90.0}, "columns": ["element", "x", "y", "height_Å", "moment_within_its_sphere_μB"], "atoms": [["Na", 0.0, 0.3334, 0.0, 0.0], ["Na", 0.0, 0.6666, 0.0, 0.0], ["Na", 0.5, 0.1666, 0.0, 0.0], ["Na", 0.5, 0.8334, 0.0, 0.0], ["Re", 0.0, 0.0, 0.0, -2.0], ["Re", 0.5, 0.5, 0.0, 2.0], ["Br", 0.2096, 0.5, -1.493, 0.04], ["Br", 0.7096, 0.0, -1.493, -0.04], ["Br", 0.1452, 0.1453, -1.491, -0.03], ["Br", 0.1452, 0.8547, -1.491, -0.03], ["Br", 0.6452, 0.3547, -1.491, 0.03], ["Br", 0.6452, 0.6453, -1.491, 0.03], ["Br", 0.3548, 0.3547, 1.491, 0.03], ["Br", 0.3548, 0.6453, 1.491, 0.03], ["Br", 0.8548, 0.1453, 1.491, -0.03], ["Br", 0.8548, 0.8547, 1.491, -0.03], ["Br", 0.2904, 0.0, 1.493, -0.04], ["Br", 0.7904, 0.5, 1.493, 0.04]], "relaxed_in": "r²SCAN+rVV10"}, "bulk_crystal": {"cell": {"a": 7.028, "c": 17.907}, "sites": [["Na", "6c", 0, 0, 0.3163], ["Re", "3a", 0, 0, 0], ["Br", "18f", 0.0315, 0.3059, 0.0826]], "relaxed_in": "r²SCAN+rVV10", "starting_structure": "a calculated one, made by putting other elements into a structure from the Materials Project or the Crystallography Open Database and relaxing it with the learned potential PET-OMat"}}, "values": {"exfoliation_energy_meV_per_Å2": 11.7, "exfoliation_energy_meV_per_atom": 56, "layer_band_gap_eV": 2.03, "layer_gap_is_direct": null, "layer_least_direct_gap_eV": 2.04, "layer_least_direct_gap_at": "S", "layer_band_gap_hse06_eV": 3.03, "layer_band_gap_with_spin_orbit_eV": 1.77, "layer_ionisation_energy_eV": 6.85, "layer_electron_affinity_eV": 4.82, "layer_magnetic_order": "antiferromagnetic", "layer_thickness_between_outermost_nuclei_Å": 2.99, "layer_strain_when_freed_percent": 0.0, "layer_spacing_in_the_crystal_Å": 5.97, "shortest_contact_between_layers_Å": 3.82}, "ground_state": {"method": "r²SCAN+rVV10", "program": "dft", "energy_above_hull_meV_per_atom": 0, "magnetic_order": "antiferromagnetic"}, "notes_on_the_results": {"notes": ["The layer's gap comes out indirect, with its valence top at X and its conduction bottom at S, but by under 0.1 eV, too little for the method to settle.", "In HSE06, by the DFT code, at the same positions and without spin–orbit coupling, the layer's gap is 3.03 eV. The crystal's gap in HSE06 is 2.76 eV.", "In the DFT code's r²SCAN+rVV10, the layer's gap is 1.77 eV with spin–orbit coupling and 2.03 eV without. The run with the coupling was started with the spins along the layer's normal.", "The cell given is the layer's magnetic one, with 2 times the area of its chemical cell."]}, "run_times": {"this_property": ["r²SCAN+rVV10 single point, 6 runs (18 atoms, spin-polarised): from 15 s to 41 s (both of those: 40 k-points) on 4 vCPUs, summing to 2.9 min.", "r²SCAN+rVV10 single point, 3 runs (18 atoms, 40 k-points, spin-polarised): 3 s each on one H100 GPU, summing to 9 s.", "r²SCAN+rVV10 single point, 3 runs (18 atoms, spin-polarised): from 7 s (40 k-points) to 12 s (8 k-points, cell with vacuum) on 16 vCPUs (AMD EPYC), summing to 27 s.", "r²SCAN+rVV10 relaxation in a fixed cell, 2 runs (18 atoms, 8 k-points, spin-polarised, cell with vacuum): 4 s (4 steps) and 4 s (6 steps) on one H100 GPU.", "r²SCAN+rVV10 relaxation in a fixed cell, 2 runs (18 atoms, 8 k-points, spin-polarised, cell with vacuum, 4 steps): 12 to 13 s each on 16 vCPUs (AMD EPYC).", "r²SCAN+rVV10 single point with band energies, 5 runs (18 atoms, spin-polarised, cell with vacuum): from 15 s (6 k-points, bands at 10 k-points) to 40 s (8 k-points, bands at 51 k-points) on 16 vCPUs, summing to 2.6 min.", "HSE06 single point with band energies, 2 runs (18 atoms, spin-polarised): 51 s (18 k-points, bands at 6 k-points) and 1.8 min (4 k-points, bands at 2 k-points, cell with vacuum) on 32 vCPUs (Intel Xeon).", "r²SCAN+rVV10+SOC single point with band energies, 2 runs (18 atoms, 6 k-points, cell with vacuum): 30 s (bands at 10 k-points) and 33 s (with a search for the band edges over many further k-points) on 16 vCPUs (AMD EPYC).", "Together these used 2.8 vCPU-hours and 17 s of an H100."]}}